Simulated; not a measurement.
{"formula": "CoP2", "space_group": "P2_1/c", "property": "surface energy and band edges", "of": {"face": "(0 1 0)", "termination": "P, with Co at 0.70 Å beneath it as cut"}, "method": {"name": "r²SCAN on a slab, with HSE06 for the band edges that are marked so", "program": "dft", "known_error": "In our tests on ten faces, ionisation energies were on average 0.4 eV off in HSE06 and 0.8 in r²SCAN, and up to 1.1 and 1.7 too low (MgO), and seven faces' affinities 0.3 and 0.4 eV off on average, and up to 0.9 and 1.2; the surface energy is untested."}, "notes": ["The slab has no spin, so any moment that Co would take up at the face is left out.", "The band edges are the crystal's own, and leave out the face's states in the gap.", "The cut breaks 14.2 Co–P (2.20 to 2.27 Å) bonds per nm², for the two new faces together.", "The slab is bare and stoichiometric. A learned potential (PET-OMat) chose its cut and starting positions, from which r²SCAN relaxed it, with its middle held. A reconstruction may have been missed."], "caution": "Some of these results are doubtful; see the notes after them.", "values": {"surface_energy_J_per_m2": 1.79, "ionisation_energy_eV": 5.63, "electron_affinity_eV": 5.07, "ionisation_energy_hse06_eV": 5.91, "electron_affinity_hse06_eV": 5.14, "gap_at_face_eV": 0.27, "filled_surface_states_above_valence_top_eV": 0.29, "tensile_surface_stress_averaged_over_directions_N_per_m": 0.1, "outer_atoms_move_out_from_slab_middle_A": {"P": -0.01}}, "structure": {"cell": {"a": 5.519, "b": 5.523, "c": 5.586, "beta": 114.34}, "sites": [["Co", "4e", 0.2279, 0.0019, 0.2123], ["P", "4e", 0.1607, 0.1279, 0.8187], ["P", "4e", 0.3424, 0.6262, 0.1327]], "relaxed_in": "r²SCAN", "starting_structure": "a measured one from the Crystallography Open Database", "slab": {"atoms": 36, "thickness_A": 16.6, "surface_cell": {"a": 5.52, "b": 5.59, "gamma": 114.3}}}, "ground_state": {"method": "r²SCAN", "program": "dft", "energy_above_hull_meV_per_atom": 0, "magnetic_order": "none"}, "notes_on_the_results": {"notes": ["The band edges in HSE06 rest on its gap for the crystal, of 0.77 eV. If this gap lies between the filled and the empty d levels of Co, HSE06 may overstate it, since in pyrite it sets such levels over 1 eV farther apart than GW does (Zhang and Jiang, 2021, Front. Chem. 9, 747972).", "The remaining notes are on the crystal's structure and ground state.", "Learned potentials relaxed some other structures of this formula and put them higher, and DFT didn't calculate them, so one may still be lower.", "At its size, the gap in r²SCAN is typically 20 to 40% too narrow, by our tests, and can be under half the real one."]}, "run_times": {"this_property": ["The learned potential PET-OMat, first guess at the structure, which DFT may not use (12 atoms): 7 s on 4 vCPUs (AMD EPYC).", "The learned potential PET-OMat, screening and relaxations of candidate slabs, 3 runs (at most 128 atoms): from 49 s (1 face) to 5.2 min (14 faces) on 16 vCPUs (AMD EPYC), summing to 6.8 min.", "r²SCAN relaxation in a fixed cell, 10 runs (cell with vacuum): from 18 s (24 atoms, 16 k-points, 8 steps) to 59 s (36 atoms, 49 k-points, 6 steps) on 16 vCPUs (AMD EPYC), summing to 4.8 min.", "r²SCAN single point, 11 runs: from 13 s (36 atoms, 16 k-points, cell with vacuum) to 60 s (48 atoms, 100 k-points, cell with vacuum) on 16 vCPUs (AMD EPYC), summing to 5.5 min.", "r²SCAN single point, 5 runs: from 15 s (12 atoms, 252 k-points) to 42 s (24 atoms, 16 k-points, cell with vacuum) on 4 vCPUs (AMD EPYC), summing to 2.1 min.", "r²SCAN single point with band energies, 2 runs (36 k-points, cell with vacuum): 47 s (48 atoms, bands at 28 k-points) and 61 s (36 atoms, bands at 38 k-points) on 16 vCPUs (AMD EPYC).", "r²SCAN single point with band energies, 2 runs (12 atoms, bands at 1 k-point): 10 s (90 k-points) and 21 s (144 k-points) on 4 vCPUs (AMD EPYC).", "HSE06 single point with band energies (12 atoms, 90 k-points, bands at 9 k-points): 32 s on 16 vCPUs (AMD EPYC).", "HSE06 single point, 4 runs (cell with vacuum): from 3.2 min (24 atoms, 9 k-points) to 34 min (36 atoms, 16 k-points) on 16 vCPUs (AMD EPYC), summing to 52 min.", "Together these used 19 vCPU-hours.", "These runs were for 4 cuts of its faces together."]}}